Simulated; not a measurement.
{"formula": "CsCuCrTe2Se", "space_group": "P2_1/m", "property": "Bader charges", "method": {"name": "r²SCAN+rVV10, with Bader's analysis of the density", "program": "our DFT code", "known_error": "In our tests on over 100 crystals, our DFT code's and VASP's mean charges of an element differed by 0.01 e in the median, and by about 0.3 e at most, in perchlorates, where our DFT code's match a calculation with all the electrons."}, "notes": ["Sites are numbered by element in the order of the structure's list, and are given only where an element's atoms differ by 0.05 e or more.", "A Bader charge is not an oxidation state: in a salt it's usually smaller, and in an alloy it also counts how the atoms share the space.", "Our own script averages the atoms' charges, and gives any maximum of the density on a bond between two like atoms of a non-metal or metalloid to those atoms.", "Electrons between the atoms, as in an electride, count as an atom's unless the density has a maximum there.", "The values leave out spin–orbit coupling.", "The remaining notes are on the crystal's structure and ground state.", "Without a U, r²SCAN+rVV10 can turn an insulating sulfide or selenide with moments into a metal, as r²SCAN did GaV₄S₈ in our tests, though most such metals had no gap in HSE06 either.", "r²SCAN+rVV10 can give a metal moments that are too large, or that the real one lacks, and can choose the wrong order."], "caution": "The crystal's structure or ground state is in some doubt; see the notes after the results.", "structure": {"cell": {"a": 9.617, "b": 3.876, "c": 10.54, "beta": 118.37}, "sites": [["Cs", "2e", 0.0337, 0.25, 0.2286], ["Cu", "2e", 0.5253, 0.25, 0.5973], ["Cr", "2e", 0.4691, 0.25, 0.1532], ["Te", "2e", 0.3364, 0.25, 0.8594], ["Te", "2e", 0.6724, 0.25, 0.4457], ["Se", "2e", 0.7068, 0.25, 0.8506]], "relaxed_in": "r²SCAN+rVV10", "starting_structure": "a calculated one from the Open Quantum Materials Database"}, "values": {"mean_charges_e": {"Cs": 0.77, "Cu": 0.25, "Cr": 1.1, "Te": -0.58, "Se": -0.95}, "charges_of_unlike_sites_e": {"Te1": -0.66, "Te2": -0.51}, "mean_basin_volumes_Å3": {"Cs": 37.3, "Cu": 14.1, "Cr": 11.6, "Te": 37.4, "Se": 32.2}}, "ground_state": {"method": "r²SCAN+rVV10", "program": "our DFT code", "energy_above_hull_meV_per_atom": 36, "magnetic_order": "ferromagnetic", "kind_of_order_is_decided_in_this_method": false}, "notes_on_the_results": {"notes": ["The remaining notes are on the crystal's structure and ground state.", "The magnetic order is undecided, since the lowest states are too close to rank with confidence."]}, "run_times": {"this_property": ["Our DFT code, r²SCAN+rVV10 single point with Bader charges (12 atoms, 280 k-points, spin-polarised): 1.9 min on 16 vCPUs (Intel Xeon)."]}}